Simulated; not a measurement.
{"subject": "A step of wet etching: the Si–H bond of SiH₂(GeH₃)–H, attacked in water by HF₂⁻ with NH₄⁺, with 3 further water molecules", "context": "The cluster is a free molecule that stands for one site of SiGe, with no lattice to hold it. The etchant is met in buffered HF. Clusters and etchants are crossed systematically, so this needn't be a workable etch, and one step's rate isn't a film's etch rate.", "cluster_smiles": "[GeH3][SiH2:1][H:2]", "etchant_smiles": "[F-:3].F.[NH4+]", "numbered_atoms": "1 is the centre, 2 leaves it, and 3 or an atom like it attacks. Protons on N, O, S and halogens are free to move, so the names are of the starting forms.", "total_charge": 0, "method": {"search": "A learned potential (OrbMol-v2), with a correction for the solvent that we fitted to DFT, searched at random for the complexes, intermediates and saddles, with protons passing directly or by way of the other molecules. It kept only paths on which the named etchant breaks the named bond, though a water may bind the centre too, and which leave the cluster's other bonds whole. So an attack by another of the molecules, on another bond or on a capping group may be faster. Most of that search ran on a quicker network that we taught to copy the potential, which then refined the lowest. All structures are closed shells, so no path by way of radicals, or of the solid's own electrons and holes, was searched.", "structures_and_vibrations": "B3LYP-D4 in PySCF, in a C-PCM continuum of water with SMD's radii (but at least 2 Å for metals), then converged the lowest candidates, followed each saddle downhill to both its ends by relaxations in short steps, and gave the vibrations, by differences of its forces. Its basis is def2-SVP on H to F, and def2-TZVP on heavier atoms without the main groups' f functions, with diffuse functions on N, chalcogens and halogens. Every structure, vibration and energy here is from DFT or beyond. ", "energies": "Final energies are single points by PySCF, in the def2-TZVPD basis with density fitting, in SMD's continuum of water at 25 °C, with SMD18's radii for Br and I and at least 2 Å for each metal. Elements past Kr have def2's scalar-relativistic core potentials, and there is no other relativity, no spin–orbit coupling and no counterpoise correction. The second continuum is C-PCM, with 1.2 times the van der Waals radii (1.32 Å for H, and at least 2.4 Å for metals) and no surface tensions. The values in a vacuum are on the same structures. There most ions with two or more negative charges don't bind their last electrons, which only the basis holds in. CCSD(T) is a composite estimate of its basis limit in a vacuum, with ωB97M-V's solvation energy added: Hartree–Fock in quadruple zeta, MP2's correlation extrapolated from triple and quadruple zeta (both by PySCF), and Psi4's DLPNO-CCSD(T) less its local MP2 in triple zeta, with its normal cut-offs, but for a tight one on pairs and looser ones on triples. The bases are jun-cc-pV(n+d)Z for H, B to F and Al to Cl, cc-pwCVnZ for the d block, and aug-cc-pwCVnZ less its highest diffuse shell for the heavier p block, with core potentials from Cu on. The d block's outer cores and the heavier p block's d shells are correlated, and other cores are frozen. On 14 small reactions of ours, the local approximation was 0.014 eV (0.6% of their mean size) from canonical CCSD(T) on average, and at most 0.04 eV (3%), and bound every complex a little too weakly.", "charges_and_bond_orders": "Charges, Wiberg's bond orders (both in intrinsic atomic orbitals) and frontier levels are ωB97M-V's in SMD. Atoms are numbered by their lines in that point's own structure, and angles are in degrees.", "free_energies": "A free energy adds to each method's energy the zero-point and thermal terms of a rigid rotor and harmonic oscillator, with Grimme's free-rotor entropy for soft modes, at 1 mol/L. Each state is the lowest arrangement that was found for it, with no symmetry number or entropy of conformers, so values are for one bond. Changes of conformer and of hydrogen bonds, the moves of protons away from an intermediate's centre or within the reactants' and products' complexes, and a metal's uptake of water are all taken to be fast.", "barriers_and_rates": "The barrier is the largest rise in free energy along the path, from the separate reactants, their complex, or any intermediate that is reached before that rise's top. B3LYP-D4, with estimated thermal terms, judges which minima off the path are so reached. But where such a minimum seemed deep enough to raise the barrier, and its way in lay within about 30 kJ/mol of that top, ωB97M-V at 25 °C settles it for all methods. Every method's barrier is along the path that is lowest by ωB97M-V, which needn't be its own lowest. Rates are Eyring's, with no tunnelling or recrossing. The continuum is that of pure water at 25 °C at every temperature, which is a rough stand-in for a hot or concentrated bath, and its own entropy is counted in the energy. Bringing molecules together costs a gas's entropy here, so a barrier from the separate reactants probably grows too fast with temperature, by roughly 15 kJ/mol in 100 K, and these rates give no reliable activation energy."}, "known_errors": "These calculations missed their check against measurements, in every method. On 31 measured rates of molecules in water, ωB97M-V's barriers are 13 kJ/mol (17%) off on average, which is over a hundredfold in rate. It orders 49 of 53 clearly different pairs of molecules' rates rightly, but its differences are about as far off as the measured ones are large. Against 19 etch rates of Si, Ge and their compounds, each taken as one site's barrier, it's 27 kJ/mol (30%) off, and orders only 16 of 21 clear pairs rightly, so it doesn't predict selectivities. Its 22 activation energies are 30 kJ/mol (51%) too low on average. No molecule tested an oxidation, fluoride's attack on Si, or any bond of Si or Ge but Si–O, and nothing tested HfO₂, ZrO₂, a low-k film or any III–V compound but AlN. For Si–Si and Si–H bonds, ωB97M-V's barriers are 4 kJ/mol (5%) off on average against five etch rates of silicon, in baths with no oxidant. In our own tests, three new searches in place of the one, with an earlier and less thorough way of following them up, moved 102 barriers by 4 kJ/mol (6%) on average, 13 of them by over 10, and by at most 26. Converging and vibrating the structures again in a triple-zeta basis on every atom moved 21 smaller cases' barriers by 1.2 kJ/mol (1.4%) on average, and by at most 4. The forces leave out the grid's response. Adding it, on a finer grid, moved 34 structures' free energies by 0.3 kJ/mol on average (0.4% of a typical barrier), and by at most 3.", "separate_reactants": {"about": "The zero of every level is the cluster alone at 1 mol/L, and the etchant together with its waters at 1 mol/L, each in the continuum. That leaves out the coming together of HF₂⁻ and NH₄⁺ from a dilute bath, whose free energy is +11 kJ/mol by ωB97M-V at 1 mol/L, from three waters round each.", "cluster": {"centre": "Si1", "centre's_charge": 0.43, "centre's_neighbours": [{"atoms": "Si1–H3", "group": "H, which leaves", "length_ang": 1.486, "bond_order": 0.96, "charge": -0.13}, {"atoms": "Si1–Ge2", "group": "GeH₃", "length_ang": 2.39, "bond_order": 1.01, "charge": 0.23, "angle_from_the_leaving_atom": 110}, {"atoms": "Si1–H4", "group": "H", "length_ang": 1.486, "bond_order": 0.96, "charge": -0.13, "angle_from_the_leaving_atom": 109}, {"atoms": "Si1–H5", "group": "H", "length_ang": 1.486, "bond_order": 0.96, "charge": -0.13, "angle_from_the_leaving_atom": 109}], "highest_filled_eV": -10.049, "lowest_empty_eV": 1.314}, "etchant_with_its_waters": {"molecules": "HF₂⁻ + NH₄⁺ + 3 H₂O", "highest_filled_eV": -11.541}}, "mechanism": "associative: the centre takes a new group, and the bond breaks afterwards", "lowest_path_found": [{"point": "the reactants' complex", "molecules": "GeSiH₆ + HF₂⁻ + NH₄⁺ + 3 H₂O", "free_energy_at_25_C_kJ_per_mol": {"ωB97M-V": 28.3, "PBE0-D3(BJ)": 27.4, "r²SCAN-D4": 28.3, "LC-ωPBE-D3(BJ)": 26.4, "ωB97M-V in C-PCM": 38.0}, "energy_without_thermal_terms_by_ωB97M-V_kJ_per_mol": -21.3, "centre": "Si2", "centre's_charge": 0.42, "centre's_neighbours": [{"atoms": "Si2–H3", "group": "H, which leaves", "length_ang": 1.486, "bond_order": 0.96, "charge": -0.13}, {"atoms": "Si2–Ge1", "group": "GeH₃", "length_ang": 2.389, "bond_order": 1.01, "charge": 0.22, "angle_from_the_leaving_atom": 110}, {"atoms": "Si2–H13", "group": "H", "length_ang": 1.482, "bond_order": 0.96, "charge": -0.13, "angle_from_the_leaving_atom": 109}, {"atoms": "Si2–H14", "group": "H", "length_ang": 1.487, "bond_order": 0.96, "charge": -0.13, "angle_from_the_leaving_atom": 108}]}, {"point": "saddle 1", "what": "Between the two ends of its descents, Si2–F4 forms, H15 moves from O9 to F5 and H25 moves from F4 to O9.", "unstable_mode_per_cm": "157i", "that_mode_mostly_changes": ["Si2–F4", "F4–H25"], "free_energy_at_25_C_kJ_per_mol": {"ωB97M-V": 75.4, "PBE0-D3(BJ)": 70.8, "r²SCAN-D4": 70.0, "LC-ωPBE-D3(BJ)": 75.0, "ωB97M-V in C-PCM": 79.0}, "energy_without_thermal_terms_by_ωB97M-V_kJ_per_mol": 23.5, "centre": "Si2", "centre's_charge": 0.59, "centre's_neighbours": [{"atoms": "Si2–H3", "group": "H, which leaves", "length_ang": 1.481, "bond_order": 0.93, "charge": -0.16}, {"atoms": "Si2–Ge1", "group": "GeH₃", "length_ang": 2.451, "bond_order": 0.88, "charge": 0.1, "angle_from_the_leaving_atom": 98}, {"atoms": "Si2–F4", "group": "F", "length_ang": 2.165, "bond_order": 0.18, "charge": -0.69, "hydrogen_bonds_accepted": 1, "angle_from_the_leaving_atom": 81}, {"atoms": "Si2–H13", "group": "H", "length_ang": 1.48, "bond_order": 0.94, "charge": -0.15, "angle_from_the_leaving_atom": 118}, {"atoms": "Si2–H14", "group": "H", "length_ang": 1.48, "bond_order": 0.93, "charge": -0.17, "angle_from_the_leaving_atom": 118}], "other_changing_bonds": [{"atoms": "F4–H25", "length_ang": 1.382, "bond_order": 0.23}, {"atoms": "F5–H15", "length_ang": 1.298, "bond_order": 0.28}, {"atoms": "O9–H15", "length_ang": 1.088, "bond_order": 0.55}, {"atoms": "O9–H25", "length_ang": 1.051, "bond_order": 0.61}], "other_imaginary_modes_counted_as_real_per_cm": ["38i"]}, {"point": "intermediate 1", "what": "an adduct", "molecules": "GeSiH₆F⁻ + HF + NH₄⁺ + 3 H₂O", "free_energy_at_25_C_kJ_per_mol": {"ωB97M-V": 61.1, "PBE0-D3(BJ)": 58.3, "r²SCAN-D4": 57.4, "LC-ωPBE-D3(BJ)": 67.3, "ωB97M-V in C-PCM": 63.0}, "energy_without_thermal_terms_by_ωB97M-V_kJ_per_mol": 9.2, "centre": "Si2", "centre's_charge": 0.72, "centre's_neighbours": [{"atoms": "Si2–H3", "group": "H, which leaves", "length_ang": 1.487, "bond_order": 0.9, "charge": -0.19}, {"atoms": "Si2–Ge1", "group": "GeH₃", "length_ang": 2.538, "bond_order": 0.77, "charge": 0.01, "angle_from_the_leaving_atom": 90}, {"atoms": "Si2–F4", "group": "F", "length_ang": 1.847, "bond_order": 0.32, "charge": -0.67, "hydrogen_bonds_accepted": 1, "angle_from_the_leaving_atom": 89}, {"atoms": "Si2–H13", "group": "H", "length_ang": 1.486, "bond_order": 0.91, "charge": -0.17, "angle_from_the_leaving_atom": 120}, {"atoms": "Si2–H14", "group": "H", "length_ang": 1.486, "bond_order": 0.9, "charge": -0.19, "angle_from_the_leaving_atom": 121}]}, {"point": "saddle 2", "what": "Between the two ends of its descents, Si2–H3 breaks and H15 moves from F5 to H3.", "unstable_mode_per_cm": "513i", "that_mode_mostly_changes": ["F5–H15", "H3–H15", "Si2–H3"], "free_energy_at_25_C_kJ_per_mol": {"ωB97M-V": 76.9, "PBE0-D3(BJ)": 74.4, "r²SCAN-D4": 67.5, "LC-ωPBE-D3(BJ)": 79.6, "ωB97M-V in C-PCM": 79.9}, "energy_without_thermal_terms_by_ωB97M-V_kJ_per_mol": 28.1, "centre": "Si2", "centre's_charge": 0.77, "centre's_neighbours": [{"atoms": "Si2–H3", "group": "H₂, which leaves", "length_ang": 1.831, "bond_order": 0.36, "charge": -0.26}, {"atoms": "Si2–Ge1", "group": "GeH₃", "length_ang": 2.388, "bond_order": 0.97, "charge": 0.18, "angle_from_the_leaving_atom": 84}, {"atoms": "Si2–F4", "group": "F", "length_ang": 1.743, "bond_order": 0.42, "charge": -0.64, "hydrogen_bonds_accepted": 1, "angle_from_the_leaving_atom": 178}, {"atoms": "Si2–H13", "group": "H", "length_ang": 1.482, "bond_order": 0.91, "charge": -0.16, "angle_from_the_leaving_atom": 82}, {"atoms": "Si2–H14", "group": "H", "length_ang": 1.478, "bond_order": 0.92, "charge": -0.17, "angle_from_the_leaving_atom": 86}], "other_changing_bonds": [{"atoms": "H3–H15", "length_ang": 1.001, "bond_order": 0.41}, {"atoms": "F5–H15", "length_ang": 1.164, "bond_order": 0.39}]}, {"point": "the products' complex", "molecules": "GeSiH₅F₂⁻ + NH₄⁺ + H₂ + 3 H₂O", "free_energy_at_25_C_kJ_per_mol": {"ωB97M-V": -55.9, "PBE0-D3(BJ)": -39.2, "r²SCAN-D4": -50.7, "LC-ωPBE-D3(BJ)": -48.2, "ωB97M-V in C-PCM": -53.0}, "energy_without_thermal_terms_by_ωB97M-V_kJ_per_mol": -90.0, "centre": "Si2", "centre's_charge": 0.99, "centre's_neighbours": [{"atoms": "Si2–H3", "group": "H₂, which leaves", "length_ang": 5.24, "bond_order": 0, "charge": -0.01}, {"atoms": "Si2–Ge1", "group": "GeH₃", "length_ang": 2.4, "bond_order": 0.94, "charge": 0.14}, {"atoms": "Si2–F4", "group": "F", "length_ang": 1.798, "bond_order": 0.4, "charge": -0.65, "hydrogen_bonds_accepted": 1}, {"atoms": "Si2–F5", "group": "F", "length_ang": 1.811, "bond_order": 0.39, "charge": -0.65, "hydrogen_bonds_accepted": 1}, {"atoms": "Si2–H13", "group": "H", "length_ang": 1.484, "bond_order": 0.91, "charge": -0.19}, {"atoms": "Si2–H14", "group": "H", "length_ang": 1.485, "bond_order": 0.9, "charge": -0.2}]}], "barrier": {"at_25_C_kJ_per_mol": {"ωB97M-V": 76.9, "PBE0-D3(BJ)": 74.4, "r²SCAN-D4": 70.0, "LC-ωPBE-D3(BJ)": 79.6, "ωB97M-V in C-PCM": 79.9}, "range_over_the_methods_kJ_per_mol": 9.9, "that_range_as_percent_of_ωB97M-V's_barrier": 13, "by_ωB97M-V_it_runs": "from the separate reactants to saddle 2", "its_parts_by_ωB97M-V_kJ_per_mol": {"energy_in_a_vacuum": 15.6, "the_continuum": 12.5, "zero_point_energy": 1.4, "thermal_enthalpy": 0.7, "minus_T_times_entropy": 46.7}, "the_same_rise_by_the_structures'_B3LYP-D4_kJ_per_mol": 92.0}, "rates": [{"celsius": 25, "barrier_by_ωB97M-V_kJ_per_mol": 76.9, "log10_of_the_rate_per_second_with_1_mol_per_L_of_etchant_with_its_parts_together": {"ωB97M-V": -0.7, "PBE0-D3(BJ)": -0.2, "r²SCAN-D4": 0.5, "LC-ωPBE-D3(BJ)": -1.1, "ωB97M-V in C-PCM": -1.2}}, {"celsius": 80, "barrier_by_ωB97M-V_kJ_per_mol": 85.9, "log10_of_the_rate_per_second_with_1_mol_per_L_of_etchant_with_its_parts_together": {"ωB97M-V": 0.2, "PBE0-D3(BJ)": 0.5, "r²SCAN-D4": 1.1, "LC-ωPBE-D3(BJ)": -0.2, "ωB97M-V in C-PCM": -0.3}}], "net_reaction": {"about": "That bond's reaction with the neutral reagent, between separate molecules in the continuum with no explicit water, each at 1 mol/L but for water, which is pure. Against eight measured equilibria, ωB97M-V's net reactions are 28 kJ/mol (109%) too favourable for the four in which HF replaces a borate's OH, and 6 (47%) off on average for the rest. Against the NBS tables (Wagman et al., J. Phys. Chem. Ref. Data 11, Suppl. 2, 1982), ωB97M-V in SMD hydrates a lone HF 14 kJ/mol (43%) too weakly, and a water 4 kJ/mol (16%) too strongly, which by itself makes the side with HF too high.", "smiles": "F + [SiH3][GeH3] >> F[SiH2][GeH3] + [H][H]", "free_energy_at_25_C_kJ_per_mol": {"ωB97M-V": -81.6, "PBE0-D3(BJ)": -72.0, "r²SCAN-D4": -86.2, "LC-ωPBE-D3(BJ)": -76.4, "CCSD(T)": -80.3, "ωB97M-V in C-PCM": -85.2}, "energy_without_thermal_terms_by_ωB97M-V_kJ_per_mol": -78.8}, "starts_in_the_search": 10337, "series": ["Si–H, with H or GeH₃ on the centre, in which what changes is the number of GeH₃ groups on the centre", "Si(GeH₃)–H, with H or OH on the centre, in which what changes is the number of OH groups on the centre", "Si(GeH₃)–H, with H or F on the centre, in which what changes is the number of F groups on the centre", "SiH₂(GeH₃)–H with each etchant"], "structures_ang": {"the separate cluster": ["Si -0.064 -1.006 -0.659", "Ge 0.063 0.990 0.649", "H -1.444 -1.201 -1.174", "H 0.865 -0.924 -1.816", "H 0.305 -2.189 0.162", "H -0.323 2.220 -0.197", "H 1.495 1.201 1.182", "H -0.896 0.911 1.854"], "the reactants' complex": ["Ge 1.487 0.900 -2.297", "Si 0.205 2.156 -0.720", "H -1.158 2.419 -1.250", "F -1.005 -0.904 2.537", "F 1.020 0.065 3.070", "N -0.018 -1.971 0.193", "O -2.080 -0.822 -1.391", "O -2.864 0.261 1.012", "O 2.498 -0.809 0.922", "H 1.537 1.632 -3.655", "H 2.937 0.732 -1.794", "H 0.892 -0.502 -2.526", "H 0.084 1.424 0.563", "H 0.868 3.461 -0.462", "H 0.075 -0.366 2.842", "H -0.609 -1.551 -0.555", "H 0.937 -1.558 0.206", "H -0.459 -1.749 1.111", "H 0.043 -2.985 0.062", "H -2.416 -0.339 -0.596", "H -1.967 -0.147 -2.077", "H -2.769 1.224 1.072", "H -2.174 -0.104 1.618", "H 2.071 -0.394 1.703", "H 2.868 -0.073 0.411"], "saddle 1": ["Ge 2.900 1.071 0.986", "Si 0.933 -0.077 1.893", "H 1.200 -1.415 1.319", "F -0.829 -1.100 2.625", "F -3.277 0.273 -0.096", "N -1.395 1.766 -1.171", "O -0.498 -2.362 -1.209", "O 0.694 -0.009 -2.035", "O -2.195 -1.698 0.703", "H 4.282 0.514 1.440", "H 2.988 2.598 1.282", "H 2.984 1.003 -0.575", "H 1.175 0.111 3.342", "H -0.101 0.767 1.254", "H -2.698 -0.801 0.347", "H -1.016 2.404 -0.464", "H -1.761 2.319 -1.952", "H -0.630 1.147 -1.512", "H -2.173 1.181 -0.741", "H 0.185 -2.966 -0.878", "H -0.011 -1.552 -1.492", "H 0.878 0.003 -2.988", "H 1.533 0.246 -1.612", "H -1.547 -1.976 -0.015", "H -1.621 -1.446 1.548"], "intermediate 1": ["Ge 2.854 1.057 0.987", "Si 0.828 -0.110 1.975", "H 1.222 -1.374 1.298", "F -0.667 -0.974 2.630", "F -3.363 0.167 -0.108", "N -1.364 1.748 -1.146", "O -0.505 -2.379 -1.249", "O 0.716 -0.002 -1.978", "O -2.235 -1.747 0.683", "H 4.286 0.548 1.381", "H 3.008 2.608 1.184", "H 2.947 0.960 -0.588", "H 1.271 0.147 3.370", "H -0.072 0.860 1.300", "H -2.845 -0.726 0.268", "H -1.001 2.357 -0.405", "H -1.704 2.329 -1.920", "H -0.596 1.125 -1.483", "H -2.148 1.171 -0.764", "H 0.169 -2.999 -0.931", "H -0.008 -1.564 -1.496", "H 0.930 0.038 -2.923", "H 1.539 0.256 -1.519", "H -1.585 -2.016 -0.030", "H -1.676 -1.481 1.463"], "saddle 2": ["Ge -0.919 1.667 -1.843", "Si 0.010 2.041 0.325", "H -1.742 2.192 0.833", "F 1.692 1.959 -0.123", "F -2.784 0.342 1.256", "N -1.136 -1.806 0.684", "O 2.509 -0.642 -0.202", "O 0.455 -1.777 -1.684", "O 1.354 -1.750 2.074", "H -1.959 0.528 -1.820", "H 0.142 1.307 -2.911", "H -1.652 2.939 -2.330", "H 0.069 3.424 0.852", "H 0.090 0.932 1.300", "H -2.214 1.333 1.036", "H -0.743 -1.746 -0.279", "H -1.775 -1.005 0.880", "H -0.325 -1.790 1.340", "H -1.649 -2.687 0.791", "H 3.443 -0.777 -0.424", "H 2.369 0.330 -0.203", "H 1.238 -1.366 -1.249", "H 0.252 -1.197 -2.433", "H 1.428 -1.114 2.802", "H 1.847 -1.338 1.327"], "the products' complex": ["Ge 0.570 -2.160 -0.436", "Si -0.821 -1.607 1.440", "H 0.056 1.079 -2.972", "F 0.589 -1.508 2.551", "F -2.264 -1.709 0.350", "N -0.826 2.115 -0.158", "O 2.570 0.229 2.082", "O -2.528 0.270 -1.433", "O 1.860 1.357 -0.305", "H 0.363 -1.181 -1.618", "H 0.224 -3.564 -0.997", "H 2.089 -2.171 -0.136", "H -1.402 -2.682 2.284", "H -1.152 -0.189 1.732", "H -2.105 -0.022 -2.255", "H 0.179 1.809 -0.221", "H -1.106 2.155 0.828", "H -1.448 1.438 -0.664", "H -0.926 3.048 -0.571", "H 0.027 1.726 -3.373", "H 1.848 -0.402 2.309", "H 2.575 0.877 2.802", "H -2.468 -0.505 -0.827", "H 1.962 0.655 -0.966", "H 2.132 0.942 0.553"]}, "run_times": ["search by a learned potential (OrbMol-v2) plus a model of solvation (25 atoms): 868 s on 32 vCPUs (AMD EPYC).", "convergence of saddles, with the descents to their ends, by B3LYP-D4 in C-PCM water, in PySCF, 3 runs (25 atoms): 474 to 931 s each on 8 vCPUs (AMD EPYC, Intel Xeon).", "relaxation of the lowest candidates by B3LYP-D4 in C-PCM water, in PySCF, 4 runs (25 atoms): 33 to 600 s each on 8 vCPUs (AMD EPYC, Intel Xeon).", "vibrations by B3LYP-D4 in C-PCM water, in PySCF, 6 runs (17 to 25 atoms): 161 to 747 s each on 16 vCPUs (AMD EPYC, Intel Xeon).", "def2-TZVPD single points in PySCF, in four functionals in SMD water, and in ωB97M-V also in C-PCM and a vacuum, 12 runs (2 to 25 atoms): 5 to 786 s each on 4 vCPUs (AMD EPYC, Intel Xeon).", "search by a learned potential (OrbMol-v2) plus a model of solvation, 4 runs (2 to 8 atoms): 11 to 27 s each on 4 vCPUs (AMD EPYC).", "relaxation of the lowest candidates by B3LYP-D4 in C-PCM water, in PySCF, 5 runs (2 to 17 atoms): 12 to 150 s each on 4 vCPUs (AMD EPYC).", "vibrations by B3LYP-D4 in C-PCM water, in PySCF, 4 runs (2 to 8 atoms): 4 to 73 s each on 4 vCPUs (AMD EPYC).", "search by a learned potential (OrbMol-v2) plus a model of solvation (17 atoms): 483 s on 16 vCPUs (AMD EPYC)."]}